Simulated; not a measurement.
{"material": "amorphous In₄₁Zn₃₁Ga₂₈ oxide", "family": "amorphous oxide semiconductors", "design": {"base": "In", "second": "Ga", "second_percent": 28, "third": "Zn", "third_percent": 31, "fourth": null, "fourth_percent": 0}, "nominal_atomic_percent": {"Ga": 11.94, "In": 17.48, "O": 57.36, "Zn": 13.22}, "method": "One cell of this glass, which learned potentials quenched from the melt and DFT then relaxed. One cell's values scatter about the glass's. Springs kept the hot anions from pairing. So fast a quench leaves more disorder than a real glass has, and the composition may really crystallise or unmix. VASP then calculated the cells in r²SCAN+rVV10 at one k-point, without spin. A cell counts as relaxed if no force is over 0.15 eV/Å. A learned potential proposes how the ions follow a strain or a field, and directions in which it slides are pinned. That can leave one cell's modulus a fifth too high. The moduli are Voigt's averages, an upper bound. Neighbours are counted within 1.32 times the cation's usual distance to its three nearest anions, and their means are over the cations. The mean bond length averages each kind of bond's median. The formation energy is from the elements' crystals and molecules, whose runs had their own cutoff and k-meshes, with no correction. The electrons' responses are plain r²SCAN's. ε∞ is from our DFT code, by perturbation theory on a 3×3×3 mesh, with the cells as VASP had relaxed them. The ions' part of κ is VASP's, with Born charges from a finite field at one k-point. The spectrum is VASP's, of independent electrons on a 3×3×3 mesh, with the empty bands raised by HSE06's shift. Tauc's line is fitted where α is 30,000 to 200,000 per cm, and no gap is given where it ends well below the cells' lowest transitions. The index is at 633 nm, from our DFT code's ε∞, with that spectrum's dispersion.", "check_against_measurements": {"summary": "Against measurements on dense films and bulk glasses of oxides and oxynitrides, this method's mean error, and its root-mean-square error in a change, were: density 1% low and 5% (45 cases); Young's modulus 18% low and 21% (29 cases); index 1% high and 3% (34 cases); dielectric constant κ 3% low and 37% (76 cases); Tauc gap 13% low and 23% (31 cases, and 1 with no value). Over amorphous materials of all sorts, they were 1% high and 2% for 50 bond lengths, and 1% high and 13% for 53 coordination numbers. No formation energy or thermal conductivity was compared. Those cases had ε∞ from VASP's finite field at one k-point, so the index and κ with our DFT code's ε∞ haven't been compared with measurements.", "properties": {"density": {"bar": "met", "least_change_taken_as_resolved": "12%"}, "Young's modulus": {"bar": "missed, with an error in a change of 21% (23% among films), against a bar of 11% and 64% for predicting no change", "least_change_taken_as_resolved": "26%"}, "refractive index": {"bar": "missed, with an error in a change of 4.1% among films, against a bar of 3.5% and 19% for predicting no change", "least_change_taken_as_resolved": "7%"}, "dielectric constant κ": {"bar": "missed, with an error in a change of 37% (45% among films), against a bar of 15% and 90% for predicting no change", "least_change_taken_as_resolved": "57%"}, "mean bond length": {"bar": "missed, with an error in a change of 2.7% among films, against a bar of 2% and 22% for predicting no change", "least_change_taken_as_resolved": "4%"}, "mean coordination number": {"bar": "missed, with an error in a change of 13% (15% among films), against a bar of 10% and 69% for predicting no change", "least_change_taken_as_resolved": "17%"}}}, "atoms_in_the_cell": {"Ga": 12, "In": 18, "O": 58, "Zn": 13}, "density_g_per_cm3": 6.104, "youngs_modulus_gpa": 110.225, "mean_coordination": 4.907, "mean_bond_length_angstrom": 2.054, "formation_energy_ev_per_atom": -1.784, "static_dielectric_constant": 13.928, "refractive_index": 2.101, "bulk_modulus_gpa": 107.924, "shear_modulus_gpa": 41.445, "electronic_dielectric_constant": 4.184, "hse06_gap_between_levels_at_gamma_ev": 2.348, "failures": [], "structure_from_the_learned_potential": {"cubic_cell_side_angstrom": 10.851, "positions_angstrom": {"Ga": [[2.445, 7.906, 10.641], [0.344, 5.836, 10.087], [8.193, 2.143, 6.513], [4.024, 0.426, 0.91], [9.54, 6.319, 7.42], [7.384, 1.025, 3.886], [8.278, 6.13, 1.079], [0.47, 4.842, 2.355], [4.821, 9.387, 9.506], [3.537, 4.988, 0.173], [1.522, 0.327, 6.002], [1.358, 10.389, 2.387]], "In": [[3.152, 5.616, 7.839], [6.37, 7.773, 6.953], [5.311, 0.079, 6.667], [6.803, 8.888, 1.4], [1.249, 2.468, 0.158], [1.203, 6.149, 4.999], [3.188, 2.92, 6.027], [6.564, 5.576, 9.45], [3.71, 3.892, 3.07], [0.8, 2.101, 3.808], [6.247, 4.673, 6.179], [8.934, 6.73, 4.182], [3.5, 8.116, 2.505], [7.169, 0.251, 9.235], [0.36, 3.517, 7.466], [9.306, 9.799, 6.461], [8.577, 8.321, 9.539], [6.34, 3.18, 1.1]], "O": [[9.92, 8.075, 7.815], [7.995, 5.367, 2.796], [1.88, 4.758, 3.567], [6.999, 7.144, 0.052], [1.723, 8.695, 1.384], [2.754, 3.678, 1.162], [3.315, 10.361, 2.504], [9.998, 1.736, 10.524], [7.89, 4.518, 0.077], [4.881, 0.247, 8.782], [5.035, 9.739, 0.473], [0.257, 4.512, 0.558], [2.274, 5.297, 9.657], [1.229, 2.169, 8.837], [4.801, 8.989, 5.988], [3.333, 8.481, 9.156], [6.9, 6.481, 5.181], [7.009, 4.074, 8.014], [1.962, 7.206, 6.867], [0.569, 10.284, 7.262], [7.411, 10.202, 3.05], [2.95, 2.205, 4.051], [3.234, 0.75, 6.597], [9.413, 2.489, 7.855], [10.35, 3.556, 3.264], [7.649, 3.381, 5.271], [6.753, 1.396, 7.406], [10.798, 6.513, 2.992], [7.257, 9.433, 6.071], [0.924, 2.123, 5.927], [10.381, 5.13, 8.567], [5.349, 4.751, 2.234], [1.063, 10.791, 4.256], [4.525, 4.287, 5.113], [7.664, 2.206, 2.522], [0.898, 7.608, 9.769], [9.766, 8.551, 4.866], [6.486, 8.984, 8.79], [10.393, 9.911, 1.931], [8.085, 9.956, 0.057], [4.909, 1.736, 1.834], [8.461, 7.82, 2.288], [10.048, 5.746, 5.752], [3.936, 3.167, 7.964], [2.771, 0.901, 10.568], [1.003, 1.305, 1.893], [2.532, 7.6, 4.214], [9.703, 6.884, 0.083], [1.892, 4.592, 6.499], [5.716, 0.615, 4.662], [3.49, 6.762, 0.831], [9.007, 10.476, 8.462], [7.849, 6.697, 8.132], [8.749, 0.859, 5.224], [6.897, 2.08, 10.168], [5.109, 4.339, 10.329], [5.546, 8.006, 2.991], [5.141, 6.163, 7.663]], "Zn": [[1.002, 8.479, 8.02], [9.508, 0.311, 0.779], [8.484, 3.632, 3.532], [6.136, 6.098, 3.325], [3.182, 8.21, 5.858], [10.611, 7.925, 1.566], [8.676, 3.076, 9.784], [9.193, 9.526, 3.371], [6.212, 9.273, 4.403], [5.675, 2.835, 8.746], [10.5, 0.892, 8.698], [4.236, 0.893, 3.54], [3.137, 1.435, 8.72]]}}, "structure_relaxed_by_dft": {"cubic_cell_side_angstrom": 10.839, "positions_angstrom": {"Ga": [[2.427, 7.855, 10.63], [0.334, 5.86, 10.068], [8.188, 2.171, 6.54], [3.984, 0.345, 0.89], [9.498, 6.301, 7.377], [7.384, 1.036, 3.912], [8.272, 6.114, 1.074], [0.428, 4.839, 2.347], [4.86, 9.228, 9.509], [3.516, 4.941, 0.112], [1.493, 0.391, 6.002], [1.355, 10.408, 2.396]], "In": [[3.081, 6.085, 7.873], [6.365, 7.746, 6.923], [5.268, 0.098, 6.678], [6.802, 8.856, 1.437], [1.249, 2.439, 0.156], [1.221, 6.151, 4.98], [3.211, 3.008, 6.068], [6.562, 5.546, 9.433], [3.698, 3.893, 3.055], [0.849, 2.183, 3.813], [6.22, 4.664, 6.182], [8.934, 6.747, 4.177], [3.542, 8.117, 2.441], [7.142, 0.223, 9.243], [0.432, 3.581, 7.497], [9.262, 9.832, 6.462], [8.555, 8.305, 9.53], [6.334, 3.141, 1.083]], "O": [[9.836, 8.075, 7.775], [7.995, 5.376, 2.799], [1.824, 4.651, 3.594], [6.982, 7.125, 0.064], [1.725, 8.701, 1.347], [2.778, 3.624, 1.129], [3.312, 10.33, 2.542], [9.997, 1.737, 10.541], [7.892, 4.506, 0.07], [4.883, 0.115, 8.822], [4.939, 9.563, 0.512], [0.28, 4.524, 0.543], [2.25, 5.335, 9.606], [1.245, 2.198, 8.848], [4.789, 8.985, 5.999], [3.475, 8.143, 9.122], [6.927, 6.46, 5.186], [7.035, 4.043, 7.988], [1.87, 7.435, 6.75], [0.494, 10.377, 7.271], [7.407, 10.192, 3.065], [3.003, 2.213, 4.1], [3.202, 0.673, 6.622], [9.447, 2.518, 7.851], [10.29, 3.525, 3.211], [7.579, 3.337, 5.245], [6.765, 1.35, 7.418], [10.807, 6.523, 2.998], [7.244, 9.419, 6.073], [0.991, 2.232, 5.937], [10.356, 5.153, 8.556], [5.371, 4.698, 2.233], [1.024, 10.824, 4.264], [4.532, 4.329, 5.065], [7.66, 2.172, 2.496], [0.892, 7.658, 9.693], [9.771, 8.556, 4.883], [6.531, 8.91, 8.785], [10.383, 9.948, 1.928], [8.032, 9.941, 0.089], [4.917, 1.656, 1.766], [8.493, 7.826, 2.286], [10.05, 5.714, 5.725], [4.008, 2.929, 7.952], [2.695, 0.748, 10.535], [1.083, 1.351, 1.922], [2.573, 7.528, 4.128], [9.703, 6.898, 0.075], [1.982, 4.742, 6.587], [5.714, 0.632, 4.684], [3.435, 6.686, 0.855], [8.989, 10.456, 8.5], [7.823, 6.651, 8.118], [8.765, 0.868, 5.246], [6.93, 2.062, 10.164], [5.114, 4.306, 10.297], [5.559, 7.973, 3.012], [5.139, 6.139, 7.635]], "Zn": [[0.874, 8.58, 7.983], [9.412, 0.341, 0.804], [8.437, 3.629, 3.52], [6.122, 6.054, 3.349], [3.097, 8.418, 5.678], [10.589, 7.953, 1.578], [8.696, 3.082, 9.761], [9.211, 9.555, 3.392], [6.199, 9.268, 4.412], [5.713, 2.801, 8.744], [10.482, 0.911, 8.705], [4.259, 0.906, 3.521], [3.118, 1.325, 8.709]]}}, "run_times": ["r²SCAN response to a field in our DFT code, 4 runs (96 to 103 atoms): 29 to 33 s each on one H100."]}